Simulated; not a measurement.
{"formula": "PaSbS4", "space_group": "C2/m", "property": "spin–orbit splittings at the band edges", "method": {"name": "r²SCAN with spin–orbit coupling", "program": "dft", "known_error": "In our tests on 11 semiconductors with no atom heavier than tellurium, r²SCAN's split-off energies were typically 5% under the measured ones (in Carrier and Wei, arXiv:cond-mat/0403409), while its gaps are usually too narrow, and its spin splittings have had only one test against measurement (Sakano et al., arXiv:1205.3005)."}, "notes": ["The bands, and so the gap, were made self-consistent with spin–orbit coupling, with no atom moved.", "The crystal has an inversion, which with time reversal keeps every level twofold, so no band's spins are split.", "Coordinates of k are in the reciprocal axes of the conventional cell.", "The remaining notes are on the crystal's structure and ground state.", "Few compounds of Pa have been made, so a missing competing phase is likelier than usual.", "Without spin–orbit coupling, a narrow gap in r²SCAN+rVV10 of a compound of Sb, Te, Hg or Tl can be too wide as well as too narrow.", "With spin–orbit coupling a gap in r²SCAN+rVV10 is usually too narrow, so it needn't be nearer the real one than the gap without."], "structure": {"cell": {"a": 13.418, "b": 4.006, "c": 6.883, "beta": 120.74}, "sites": [["Pa", "2a", 0, 0, 0], ["Sb", "2d", 0, 0.5, 0.5], ["S", "4i", 0.1211, 0, 0.8015], ["S", "4i", 0.3785, 0, 0.7197]], "relaxed_in": "r²SCAN+rVV10", "starting_structure": "a calculated one from the Alexandria database"}, "values": {"r²SCAN_gap_without_the_coupling_eV": 1.19, "r²SCAN_gap_with_the_coupling_eV": 1.05, "valence_top_at": "near k = (0.01, 0.32, 0)", "conduction_bottom_at": "zone-boundary point k = (0.5, 0.5, −0.5)", "valence_spin_splitting_meV": 0, "valence_spin_splitting_coefficient_α_eV_Å": 0, "conduction_spin_splitting_meV": 0, "conduction_spin_splitting_coefficient_α_eV_Å": 0}, "ground_state": {"method": "r²SCAN+rVV10", "program": "dft", "energy_above_hull_meV_per_atom": 57, "magnetic_order": "none"}, "notes_on_the_results": {"notes": ["Without the coupling, neither edge is a threefold level that lies clear of the other bands, so no split-off energy is given."]}, "run_times": {"this_property": ["r²SCAN single point, 2 runs (6 atoms): 7 s (60 k-points) and 11 s (240 k-points) on 4 vCPUs (Intel Xeon).", "r²SCAN single point with band energies, 2 runs (6 atoms, 60 k-points): 13 s (bands at 69 k-points) and 14 s (bands at 126 k-points) on 4 vCPUs (Intel Xeon).", "r²SCAN+SOC single point with band energies (6 atoms, 60 k-points, with a search for the band edges over many further k-points): 8 s on 16 vCPUs (AMD EPYC).", "Together these used 5.1 vCPU-minutes."]}}